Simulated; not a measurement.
{"formula": "Cu2ZnGeSe4", "space_group": "I-42m", "property": "the gap in a hybrid whose share of exact exchange follows the crystal's screening", "method": {"name": "a dielectric-dependent hybrid, starting from the crystal as relaxed in HSE06", "program": "dft", "run_in": "DD-r²SCANH with spin–orbit coupling", "in_general": "DD-r²SCANH is r²SCAN with a share 1/ε∞ of exact exchange at every range. Elements beyond Ni bring spin–orbit coupling, except beside some lanthanides. Zero-point motion, narrowing wide gaps by up to 1 eV, is omitted. Allowing for both, over 39 solids (Riemelmoser et al., 2026, Nat. Commun. 17, 8323) its mean error was 0.1 eV for gaps under 4.5 eV and 0.4 above. HSE06 rivals it only below 2 eV. The DFT code gives the permittivity and the levels, and our own scripts find the band edges among them.", "caveats": ["This hybrid has no fitted number, but its authors chose r²SCAN as its base by agreement with measured band gaps, and this crystal may have been among those compared."]}, "structure": {"cell": {"a": 5.601, "c": 11.276}, "sites": [["Cu", "4d", 0, 0.5, 0.25], ["Zn", "2a", 0, 0, 0], ["Ge", "2b", 0, 0, 0.5], ["Se", "8i", 0.2421, 0.2421, 0.3731]], "relaxed_in": "HSE06", "starting_structure": "a calculated one from the Materials Project"}, "values": {"band_gap_by_DD-r²SCANH_in_eV": 0.57, "excess_of_the_least_direct_gap_over_the_band_gap_by_DD-r²SCANH_in_eV": 0, "electronic_permittivity_by_r²SCAN": 12.28}, "notes_on_the_results": {"notes": ["The DFT code calculated the crystal as relaxed in HSE06, with no atom moved, in the dielectric-dependent hybrid DD-r²SCANH, which here is r²SCAN with 8.1% exact exchange at every range.", "That share is the inverse of the electronic permittivity, which by perturbation theory in r²SCAN is 12.3, the mean of the principal values 12.2, 12.2 and 12.3.", "Band gap in DD-r²SCANH, with spin–orbit coupling: 0.57 eV, direct, at Γ. Without the coupling the band gap is 0.62 eV.", "With no exact exchange and no spin–orbit coupling, r²SCAN gives this structure a gap of 0.14 eV."]}, "run_times": {"this_calculation": ["r²SCAN single point (8 atoms, 245 k-points): 9 s on 4 vCPUs (AMD EPYC 9R45).", "r²SCAN DFPT permittivity and Born charges with their ground state (8 atoms, 245 k-points, 9×9×9 k-mesh for the density and further k-points of its own for the field's response): 78 s on 16 vCPUs (AMD EPYC).", "r²SCAN-based global hybrid single point, 2 runs (8 atoms, 75 k-points): 18 to 26 s each on 16 vCPUs (AMD EPYC).", "r²SCAN-based global hybrid single point with band energies, 2 runs (8 atoms, 75 k-points): 38 s (bands at 1 k-point) and 43 s (bands at 3 k-points) on 16 vCPUs (AMD EPYC).", "r²SCAN+SOC single point with band energies (8 atoms, 75 k-points, with a search for the band edges over many further k-points): 4 s on one H100 GPU.", "r²SCAN-based global hybrid+SOC single point (8 atoms, 75 k-points): 2.0 min on 16 vCPUs (AMD EPYC).", "r²SCAN-based global hybrid+SOC single point with band energies (8 atoms, 75 k-points, bands at 3 k-points): 3.1 min on 32 vCPUs (AMD EPYC).", "Together these used 3.1 vCPU-hours and 4 s of an H100."]}}